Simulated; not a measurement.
{"formula": "LuCoC2", "space_group": "Amm2", "property": "relaxed structure and ground state", "method": {"name": "r²SCAN", "program": "dft", "in_general": "The crystal is relaxed with density functional theory in a plane-wave PAW code, using r²SCAN, a meta-GGA functional, with spin. DFT starts from a learned potential's guess (PET-MAD or PET-OMat) where that lies near the starting structure, and from the starting structure too where the guess goes far. A few collinear magnetic orders are tried wherever a moment survives, and the relaxation keeps the starting symmetry unless such an order lowers it. All this is at 0 K, for perfectly ordered crystals, without zero-point energy, spin–orbit coupling, a Hubbard U or long-range dispersion forces.", "caveats": ["r²SCAN puts the magnetic metals Cr, Fe and Co too low in energy beside many of their compounds, so one that has been made can seem unstable, most of all where that element is among its competing phases. In our tests, the formation energies of CoSb, Co₂P, Zr₂Co, HfCo₂, FeGe, FeSi and Cr₃Si lay about 0.1 to 0.2 eV per atom above measured ones, but those of Pt's alloys with Cr or Fe (CrPt₃, FePt, FePt₃ and Fe₃Pt) lay about as far below."]}, "notes": ["r²SCAN puts the magnetic metals Cr, Fe and Co too low in energy beside many of their compounds, so one that has been made can seem unstable, most of all where that element is among its competing phases. In our tests, the formation energies of CoSb, Co₂P, Zr₂Co, HfCo₂, FeGe, FeSi and Cr₃Si lay about 0.1 to 0.2 eV per atom above measured ones, but those of Pt's alloys with Cr or Fe (CrPt₃, FePt, FePt₃ and Fe₃Pt) lay about as far below."], "structure": {"cell": {"a": 3.435, "b": 4.442, "c": 5.911}, "sites": [["Lu", "2a", 0, 0, 0], ["Co", "2b", 0.5, 0, 0.3833], ["C", "4e", 0.5, 0.1549, 0.6928]], "relaxed_in": "r²SCAN", "starting_structure": "a calculated one from the Materials Project", "before_relaxation": {"space_group": "Amm2", "cell": {"a": 3.413, "b": 4.445, "c": 5.909}, "sites": [["Lu", "2a", 0, 0, 0], ["Co", "2b", 0.5, 0, 0.3832], ["C", "4e", 0.5, 0.1548, 0.6931]]}}, "values": {"volume_Å3_per_atom": 11.27, "density_g_per_cm3": 9.5, "formation_energy_eV_per_atom": -0.37, "cohesive_energy_eV_per_atom": 6.44, "band_gap_eV": 0.0, "magnetic_order": "none"}, "notes_on_the_results": {"notes": ["Relaxed LuCoC₂: space group Amm2, 4 atoms in the primitive cell, 11.27 Å³ per atom, 9.50 g/cm³", "Neighbours: Lu has 8 C (4 at 2.57 and 4 at 2.59 Å) and 6 Co (2 at 2.84 and 4 at 2.89 Å). Co has 4 C (2 at 1.90 and 2 at 1.95 Å) and 6 Lu (2 at 2.84 and 4 at 2.89 Å). C has 1 C at 1.38 Å, 2 Co at 1.90 and 1.95 Å and 4 Lu (2 at 2.57 and 2 at 2.59 Å). The shortest Lu–Lu distance is 3.43 Å and Co–Co 3.43 Å.", "Formation energy: −0.370 eV per atom, from hcp Lu (space group P6_3/mmc, ferromagnetic in r²SCAN, unlike the real metal; the moments lower it by about 25 meV per atom), ferromagnetic fcc Co (space group Fm-3m, lower in r²SCAN than its usual form) and graphite (space group P6_3/mmc).", "Magnetism: no moments. No lower state came from starting with parallel or opposed spins.", "Band gap (r²SCAN): none, so it is a metal. The density of states at the Fermi level, averaged over about 0.1 eV, is 0.38 per eV per atom."]}, "run_times": {"this_calculation": ["r²SCAN single point, 11 runs: from 6 s (4 atoms, 192 k-points, spin-polarised) to 18 s (8 atoms, 320 k-points, spin-polarised, light settings) on 4 vCPUs (AMD EPYC), summing to 2.1 min.", "r²SCAN relaxation (4 atoms, 900 k-points, 5 steps): 14 s on 4 vCPUs (AMD EPYC).", "r²SCAN relaxation (4 atoms, 4,500 k-points, 5 steps): 13 s on 16 vCPUs (AMD EPYC).", "r²SCAN single point with band energies (4 atoms, 972 k-points, bands at 726 k-points): 23 s on 4 vCPUs (AMD EPYC).", "Together these used 14 vCPU-minutes."]}}